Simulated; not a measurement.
{"formula": "ZrIrPtIn", "space_group": "I-4m2", "property": "Bader charges", "method": {"name": "r²SCAN, with Bader's analysis of the density", "program": "our DFT code", "known_error": "In our tests on over 100 crystals, our DFT code's and VASP's mean charges of an element differed by 0.01 e in the median, and by about 0.3 e at most, in perchlorates, where our DFT code's match a calculation with all the electrons."}, "notes": ["A Bader charge is not an oxidation state: in a salt it's usually smaller, and in an alloy it also counts how the atoms share the space.", "Our own script averages the atoms' charges, and gives any maximum of the density on a bond between two like atoms of a non-metal or metalloid to those atoms.", "Electrons between the atoms, as in an electride, count as an atom's unless the density has a maximum there.", "The values leave out spin–orbit coupling."], "values": {"mean_charges_e": {"Zr": 1.76, "Ir": -1.2, "Pt": -1.13, "In": 0.57}, "mean_basin_volumes_Å3": {"Zr": 12.4, "Ir": 21.2, "Pt": 20.6, "In": 15.2}}, "structure": {"cell": {"a": 4.23, "c": 7.751}, "sites": [["Zr", "2a", 0, 0, 0], ["Ir", "2c", 0, 0.5, 0.25], ["Pt", "2d", 0, 0.5, 0.75], ["In", "2b", 0, 0, 0.5]], "relaxed_in": "r²SCAN", "starting_structure": "a calculated one from the Alexandria database"}, "ground_state": {"method": "r²SCAN", "program": "our DFT code", "energy_above_hull_meV_per_atom": 59, "magnetic_order": "none"}, "run_times": {"this_property": ["Our DFT code, r²SCAN single point with Bader charges (4 atoms, 3,456 k-points): 27 s on 4 vCPUs (AMD EPYC)."]}}